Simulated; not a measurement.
{"formula": "MnRhSe4", "space_group": "P2/m", "property": "altermagnetism and spin splitting", "method": {"name": "r²SCAN+rVV10", "program": "dft", "known_error": "Its classing of a given order agreed with a second analysis for all 137 antiferromagnets in our tests, so it is as sure as the calculated order and structure."}, "notes": ["The remaining notes are on the crystal's structure and ground state.", "Without a U, r²SCAN+rVV10 can turn an insulating sulfide or selenide with moments into a metal, as r²SCAN did GaV₄S₈ in our tests, though most such metals had no gap in HSE06 either.", "r²SCAN+rVV10 can give a metal moments that are too large, or that the real one lacks, and can choose the wrong order."], "values": {"is_altermagnet": false, "largest_spin_moment_within_a_sphere_μB": 3.25}, "structure": {"cell": {"a": 5.287, "b": 3.647, "c": 6.198, "beta": 90.08}, "sites": [["Mn", "1a", 0, 0, 0], ["Rh", "1f", 0, 0.5, 0.5], ["Se", "2m", 0.2552, 0, 0.6623], ["Se", "2n", 0.2531, 0.5, 0.1631]], "relaxed_in": "r²SCAN+rVV10", "starting_structure": "a calculated one from the Alexandria database"}, "ground_state": {"method": "r²SCAN+rVV10", "program": "dft", "energy_above_hull_meV_per_atom": 52, "magnetic_order": "antiferromagnetic"}, "notes_on_the_results": {"notes": ["In the calculated order, spins are parallel out to 5.29 Å, and opposed in all of the Mn–Mn pairs at 6.20 Å and in none at 6.42 Å. The real crystal's pattern can be another.", "It isn't an altermagnet, since a translation takes one spin's atoms to the other's, which makes the two spins' bands the same at every k-point. None of the orders that were searched is one."]}}